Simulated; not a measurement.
{"formula": "KCN7", "space_group": "P2_1/c", "property": "lattice thermal conductivity", "of": {"temperature_K": 300}, "method": {"name": "the phonons' Boltzmann equation with three-phonon, four-phonon and isotope scattering, and wave-like tunnelling between branches, on forces from r²SCAN", "program": "The DFT code, phono3py 4.13 and FourPhonon 1.3, with our own scripts for the force constants", "known_error": "In our tests near 300 K, some in PBEsol, crystals that were too anharmonic for this method or had imaginary modes came out at 0.3 to 4 times the measured value."}, "notes": ["An element's sites are numbered in the order in which the structure lists them.", "Wavevectors q are in the reciprocal axes of the conventional cell.", "The remaining notes are on the crystal's structure and ground state.", "The gap in r²SCAN is typically 20 to 30% too narrow, by our tests."], "caution": "Some of these results are doubtful; see the notes after them.", "values": {"conductivity_W_per_m_K": null}, "structure": {"cell": {"a": 9.837, "b": 6.322, "c": 8.561, "beta": 95.66}, "sites": [["K", "4e", 0.1701, 0.233, 0.0749], ["C", "4e", 0.2828, 0.6874, 0.2598], ["N", "4e", 0.1141, 0.7239, 0.3905], ["N", "4e", 0.1613, 0.5875, 0.8616], ["N", "4e", 0.1896, 0.5756, 0.3271], ["N", "4e", 0.2696, 0.6046, 0.7779], ["N", "4e", 0.3795, 0.584, 0.1795], ["N", "4e", 0.4603, 0.2331, 0.956], ["N", "4e", 0.4595, 0.6926, 0.112]], "relaxed_in": "r²SCAN", "starting_structure": "a measured one from the Crystallography Open Database"}, "ground_state": {"method": "r²SCAN", "program": "dft", "energy_above_hull_meV_per_atom": 384, "magnetic_order": "none"}, "notes_on_the_results": {"notes": ["The conductivity isn't settled, since the calculation gives its phonons a mean width of 53.0% of their frequencies, counting none as over 100%, which is too wide for the method, whose limit is 8%. That width may be the method's error, since the crystal has stiff bonds, with phonons up to 2266 cm⁻¹, and where such bonds swing, as in a molecular ion, this method can overstate four-phonon scattering. Without four-phonon scattering, whose calculated rates are unsure once they are so high, the mean width would be 5.4%. The fitted force constants give no imaginary phonon.", "The solution itself came to 0.95 W/(m K), as a mean over directions. That and the figures below may be far off, and count as no values. In our tests, crystals that were too anharmonic mostly came out at 0.4 to 0.9 times their measured conductivities, but CuI at 4 times. The force constants were fitted to the forces in 70 randomly displaced supercells, with Born charges found by perturbation theory with r²SCAN.", "By direction, the solution came to 1.20 W/(m K) along a, 1.03 along b and 0.76 along c, and its principal values are 0.14, 1.03 and 1.67. The lowest lies 34° from the normal to a and b.", "The heat capacity is 1.61 MJ/(m³ K). In displacements as large as classical thermal motion's, the cubic forces are 12% of the harmonic ones. The strongest bonds set that figure, which says little of a loosely held atom. Over all the modes, most of which carry little heat, the phonons' widths are on average 53.0% of their frequencies, and would be 5.4% without four-phonon scattering. Four-phonon collisions make 72% of the scattering of those that carry the heat.", "Half of the heat is carried by phonons below 31 cm⁻¹, and nine tenths below 70, in a spectrum that reaches 2266 and whose widest gap runs from 1502 to 2224. Half is carried by free paths of over 1.6 nm, in modes that hold 0.57% of the heat capacity. Half is carried by phonons that are faster than 1.8 km/s, and half by those that live longer than 0.77 ps. These medians follow whichever modes still carry the heat, so more scattering can raise them. Those figures are of the mean over directions. In the worst one, half of the heat is carried by modes that hold 0.24% of the heat capacity, and the carriers' velocities have a median component that way of 1.3 km/s, and their lifetimes a median of 0.95 ps. In the best, those are 0.28%, 1.6 km/s and 0.77 ps.", "By frequency, in steps of 10 cm⁻¹ from zero, the shares of the heat are 5, 18, 26, 20, 12, 5, 5, 3, 2 and 1%, with 4% above 100. By branch, counted from the lowest at each wavevector, the first 6 carry 23, 21, 27, 5, 3 and 3%, and the other 102 together 17%.", "These are the 8 modes with the largest shares of the heat on this mesh of 175 wavevectors, each with its number of equivalent wavevectors, its frequency, speed and lifetime, and their joint share: branch 3 at q = (0, 0, 1/5), ×2, 23 cm⁻¹, 3.1 km/s, 3.1 ps, 8.9%; branch 3 at q = (0, 1/7, 0), ×2, 32 cm⁻¹, 4.0 km/s, 1.3 ps, 5.9%; branch 1 at q = (1/5, 0, 0), ×2, 9 cm⁻¹, 1.5 km/s, 8.8 ps, 4.8%; branch 2 at q = (0, 1/7, 1/5), ×4, 18 cm⁻¹, 2.1 km/s, 2.2 ps, 4.7%; branch 3 at q = (1/5, 0, 0), ×2, 25 cm⁻¹, 3.5 km/s, 0.85 ps, 2.6%; branch 3 at q = (1/5, 1/7, 0), ×4, 37 cm⁻¹, 3.4 km/s, 0.40 ps, 2.1%; branch 3 at q = (1/5, 0, 1/5), ×2, 28 cm⁻¹, 2.4 km/s, 1.6 ps, 2.1%; branch 2 at q = (0, 0, 1/5), ×2, 17 cm⁻¹, 2.2 km/s, 1.3 ps, 1.9%. The modes nearest Γ also stand for the longer waves that the mesh misses, so their shares, and those of the lowest frequencies, depend on the mesh. The four-phonon rates are sampled at random, so the lifetime and share of a mode that is scattered mostly that way can be far off.", "It would be 28% higher without four-phonon scattering, the same with one isotope of each element, and the same by relaxation times, which treat every collision as resisting the flow. Tunnelling between modes gives 94% of it, or 0.89 W/(m K), which is left out of the shares of the heat above. In grains of 100 nm, whose walls scatter every phonon, it is 0.95 W/(m K), or 100% as much. That includes 0.89 W/(m K) of tunnelling, which was calculated again with the walls' scattering added to the modes' widths. Of the heat in those grains, tunnelling aside, half is carried below 31 cm⁻¹ and nine tenths below 71, and the lowest three branches carry 71%. With tunnelling, the conductivity within such a grain is 1.19 W/(m K) along a, 1.03 along b and 0.76 along c. Tunnelling isn't calculated again for the mean values without four-phonon scattering and with one isotope of each element, but is held at 0.89 W/(m K).", "By the fitted force constants, the lowest optical mode at Γ is 42 cm⁻¹, moving the atoms mostly along b, with 68% of its kinetic energy on N (20% on N1 and 18% on N2) and 26% on K; and the lowest mode of the waves that double the cell, at q = (1/2, 0, 0), is 19 cm⁻¹, moving the atoms mostly along c, with 67% of its kinetic energy on N (12% on N6 and 11% on N5) and 25% on K. Under 40 cm⁻¹ the fit can be off by tens of cm⁻¹, and can hide a weak instability. A mode can be low because its atoms are heavy, so these shares needn't show which atom is held most loosely.", "At 300 K its phonons are strongly damped. Heat then also shifts their frequencies, which is left out, and can change the value by a third or more. The widths and the four-phonon share may be too high, and the conductivity too low, since the crystal has stiff bonds, with phonons up to 2266 cm⁻¹, and where such bonds swing, as in a molecular ion, this method can overstate four-phonon scattering.", "In its harmonic spectrum, by frozen waves, a mode at Γ or on the zone's boundary is too soft, beside the calculation's noise, to be sure of its frequency or that it's real."]}, "run_times": {"this_property": ["Drawing of randomly displaced supercells: 4 s on 4 vCPUs (Intel Xeon).", "r²SCAN single point, 74 runs: from 6 s (108 atoms, 2 k-points) to 33 s (180 atoms, 4 k-points) on 16 vCPUs, summing to 18 min.", "r²SCAN DFPT permittivity and Born charges with their ground state (36 atoms, 18 k-points, further k-points of its own for the field's response): 19 s on 16 vCPUs (AMD EPYC).", "phono3py and FourPhonon, phonon Boltzmann transport with three-phonon scattering and randomly sampled four-phonon processes, after a fit of force constants to given forces (36 atoms, 175 three-phonon q-points): 14 min on 16 vCPUs (AMD EPYC).", "Together these used 8.6 vCPU-hours."]}}